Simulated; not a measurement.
{"formula": "Ca4Ni4Ge3", "space_group": "Cmcm", "property": "orbital make-up of the electronic states", "method": {"name": "r²SCAN, with Löwdin's projections of the states", "program": "our DFT code", "known_error": "In our tests on 61 crystals, our DFT code and VASP agreed within 0.05 eV on a centre and 1 point on a share nine times in ten, but another choice of orbitals often changes a share by 10 to 60% of itself, and typically moves a centre by 0.1 eV, or by 0.3 for an early metal's d and 0.7 for a metal's p."}, "notes": ["Our DFT code projects the states on free atoms' orbitals, made orthogonal by Löwdin's method, and our own script averages over energy, so counts and shares are approximate.", "A shell's centre is the mean energy of the middle 80% of its filled states, over all its element's atoms, and its marks are the means around their 10% and 90% points. Its count includes its share of the bonds, so a formally empty shell has one too.", "Energies are from the Fermi level, and states are counted down to −12 eV, or −17 for Ge 4s and Ge 4p. A shell may have gaps between its marks, so its centre is a mean and needn't be a level. Weight in a distant band can pull a mark far out, and the centre too.", "Densities of states are of both spins, and are converged to about 5%, except beside narrow peaks and in dips. Those at the Fermi level are averaged over about 0.1 eV, so beside a steep edge they take in its tail.", "The rest of the states lies in shells that aren't named, such as most elements' outer s, or in no orbital, as between the atoms. Most metals' empty p shells aren't projected on, so their neighbours' counts and shares take in part of that weight.", "The empty d shell of Ca is projected on for the shares, and not for the counts.", "The d shell of Ca is wide enough to take in part of the neighbours' states, so its weight at the Fermi level can be too high."], "values": {"filled_shells": {"Ni 3d": {"electrons_per_atom": 9.0, "centre_eV": -1.86, "lower_mark_eV": -3.2, "upper_mark_eV": -0.9}, "Ge 4s": {"electrons_per_atom": 1.6, "centre_eV": -8.9, "lower_mark_eV": -10.0, "upper_mark_eV": -5.3}, "Ge 4p": {"electrons_per_atom": 3.8, "centre_eV": -2.78, "lower_mark_eV": -4.9, "upper_mark_eV": -0.6}}, "states_at_the_fermi_level_per_eV_per_atom": 0.42, "mean_states_per_eV_per_atom_in_ranges_from_the_fermi_level": {"−1.5 to 0 eV": 0.92, "−0.3 to 0 eV": 0.42, "0 to 0.3 eV": 0.54, "0 to 1.5 eV": 0.53}, "shares_at_the_fermi_level_percent": {"Ni 3d": 44, "Ge 4p": 25, "Ca 3d": 19, "Ge 4s": 1, "the rest": 11}, "states_at_the_fermi_level_per_eV_per_atom_of_its_element": {"Ca 3d": 0.22, "Ni 3d": 0.51, "Ge 4s": 0.022, "Ge 4p": 0.38}}, "structure": {"cell": {"a": 4.151, "b": 10.354, "c": 19.668}, "sites": [["Ca", "4a", 0, 0, 0], ["Ca", "4c", 0, 0.2697, 0.25], ["Ca", "8f", 0, 0.4427, 0.6501], ["Ni", "8f", 0, 0.1556, 0.6426], ["Ni", "8f", 0, 0.2715, 0.5338], ["Ge", "4c", 0, 0.9669, 0.25], ["Ge", "8f", 0, 0.2846, 0.0869]], "relaxed_in": "r²SCAN", "starting_structure": "a calculated one from the Materials Project"}, "ground_state": {"method": "r²SCAN", "program": "our DFT code", "energy_above_hull_meV_per_atom": 0, "magnetic_order": "none"}, "notes_on_the_results": {"notes": ["Within 1.5 eV of the Fermi level the density of states, per eV and atom and averaged over about 0.1 eV, is highest (1.78) at the lower end of that range. Within 1.5 eV of the Fermi level it is lowest (0.35) at +0.45 eV."]}, "run_times": {"this_property": ["Our DFT code, r²SCAN single point with density of states, 2 runs (22 atoms, 243 k-points, 1,156-point k-mesh for the density of states): 1.9 to 2.1 min each on 16 vCPUs (AMD EPYC).", "Of these, the runs added for the analysis of the shells (methods run: r²SCAN) used 30 vCPU-minutes.", "Of these, the runs added for the analysis of the Fermi level (methods run: r²SCAN) used 34 vCPU-minutes.", "A calculation may also rest on runs that weren't added for it."]}}